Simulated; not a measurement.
{"formula": "C8H16Au2N8Zn", "space_group": "C2/m", "property": "Seebeck coefficient against doping and temperature", "of": {"carriers": "holes"}, "method": {"name": "Boltzmann equation at a constant relaxation time, on r²SCAN's bands with spin–orbit coupling and without rVV10", "program": "The DFT code and BoltzTraP2 26.3.1", "known_error": "In our only tests with gaps over 1 eV in r²SCAN, on three oxides and TiCoSb, whose gaps reach 2.2 eV, it fell short of all 14 measured coefficients, typically by a third."}, "notes": ["Each mass is that of one parabolic band with as many holes and the same conductivity or Seebeck coefficient.", "While one sign of carrier conducts, the coefficient depends on how the relaxation time changes with energy, and not on its length. The second set of values has scattering in proportion to the density of states, which in doped crystals missed measurements by more, nearly always falling short, and sometimes had the wrong sign.", "The highest power factor is sought among the dopings of 10¹⁷ to 10²¹ per cm³ that give the coefficient the carriers' own sign, and leave the Fermi level within 0.5 eV of the gap.", "Doping only moves the Fermi level in the static crystal's bands, which is crude at 10²¹ per cm³. Phonon drag and polarons are left out, and whether the crystal can be so doped or so heated isn't calculated.", "The remaining notes are on the crystal's structure and ground state.", "The gap in r²SCAN+rVV10 is typically 20 to 30% too narrow, by our tests.", "With spin–orbit coupling a gap in r²SCAN+rVV10 is usually too narrow, so it needn't be nearer the real one than the gap without."], "caution": "Some of these results are doubtful; see the notes after them.", "values": {"net_doping_per_cm3": [1e+18, 1e+19, 1e+20, 1e+21], "seebeck_coefficient_microvolt_per_K": {"300 K": [605, 406, 209, 14], "600 K": [647, 448, 248, 29], "900 K": [664, 466, 265, 45]}, "seebeck_coefficient_with_scattering_by_density_of_states_microvolt_per_K": {"300 K": [606, 409, 226, 26], "600 K": [675, 477, 278, 41], "900 K": [690, 491, 290, 51]}, "seebeck_coefficient_by_axis_microvolt_per_K": {"best conducting": {"300 K": [606, 408, 210, 14], "600 K": [647, 449, 248, 28], "900 K": [665, 466, 265, 45]}, "second": {"300 K": [529, 330, 128, 14], "600 K": [572, 373, 172, 73], "900 K": [613, 415, 218, 151]}, "third": {"300 K": [524, 325, 122, 16], "600 K": [572, 374, 174, 156], "900 K": [646, 449, 259, 255]}}, "conductivity_over_relaxation_time_1e18_per_ohm_m_s": {"300 K": [0.06, 0.6, 6.0, 52], "600 K": [0.058, 0.58, 5.7, 49], "900 K": [0.055, 0.55, 5.5, 45]}, "conductivity_over_relaxation_time_by_axis_1e18_per_ohm_m_s": {"best conducting": {"300 K": [0.18, 1.8, 18, 160], "600 K": [0.17, 1.7, 17, 150], "900 K": [0.16, 1.6, 16, 130]}, "second": {"300 K": [0.0022, 0.021, 0.17, 0.23], "600 K": [0.0011, 0.011, 0.095, 0.29], "900 K": [0.00078, 0.0077, 0.07, 0.4]}, "third": {"300 K": [0.00064, 0.0063, 0.049, 0.073], "600 K": [0.00032, 0.0032, 0.027, 0.1], "900 K": [0.00024, 0.0024, 0.022, 0.21]}}, "undoped_seebeck_coefficient_microvolt_per_K": {"900 K": 9}, "undoped_seebeck_coefficient_with_scattering_by_density_of_states_microvolt_per_K": {"900 K": -29}, "undoped_seebeck_coefficient_by_axis_microvolt_per_K": {"best conducting": {"900 K": 26}, "second": {"900 K": -1037}, "third": {"900 K": -409}}, "undoped_conductivity_over_relaxation_time_1e18_per_ohm_m_s": {"900 K": 0.00011}, "undoped_conductivity_over_relaxation_time_by_axis_1e18_per_ohm_m_s": {"best conducting": {"900 K": 0.00033}, "second": {"900 K": 4.1e-06}, "third": {"900 K": 2.4e-06}}, "undoped_carriers_of_each_sign_per_cm3": {"900 K": 1000000000000000.0}, "fermi_level_below_the_valence_band_top_eV": {"300 K": [-0.12, -0.06, 0.01, 0.23], "600 K": [-0.28, -0.16, -0.04, 0.23], "900 K": [-0.46, -0.28, -0.09, 0.22]}, "conductivity_mass_in_electron_masses": {"300 K": [0.47, 0.47, 0.47, 0.54], "600 K": [0.49, 0.49, 0.49, 0.57], "900 K": [0.51, 0.51, 0.52, 0.63]}, "seebeck_mass_in_electron_masses": {"300 K": [2.4, 2.4, 2.2, 0.46], "600 K": [1.6, 1.6, 1.5, 0.48], "900 K": [1.3, 1.2, 1.2, 0.51]}, "highest_power_factor_over_relaxation_time_1e10_W_per_m_K2_s": {"300 K": 27, "600 K": 39, "900 K": 45}, "doping_at_that_power_factor_per_cm3": {"300 K": 1e+20, "600 K": 2e+20, "900 K": 2e+20}, "seebeck_coefficient_at_that_power_factor_microvolt_per_K": {"300 K": 176, "600 K": 186, "900 K": 189}, "gap_of_these_bands_eV": 1.95}, "structure": {"cell": {"a": 10.383, "b": 13.021, "c": 6.194, "beta": 121.41}, "sites": [["Zn", "2a", 0, 0, 0], ["Au", "2b", 0, 0.5, 0], ["Au", "2d", 0, 0.5, 0.5], ["C", "4h", 0, 0.3479, 0.5], ["C", "4i", 0.2842, 0, 0.8949], ["C", "8j", 0.0847, 0.2156, 0.0929], ["N", "4h", 0, 0.2587, 0.5], ["N", "4i", 0.1615, 0, 0.8541], ["N", "8j", 0.1234, 0.1226, 0.2502], ["H", "8j", 0.0913, 0.1328, 0.3788], ["H", "8j", 0.119, 0.2859, 0.206], ["H", "8j", 0.1433, 0.2122, -0.0107], ["H", "8j", 0.2368, 0.1114, 0.3484]], "relaxed_in": "r²SCAN+rVV10", "starting_structure": "a measured one from the Crystallography Open Database"}, "ground_state": {"method": "r²SCAN+rVV10", "program": "dft", "energy_above_hull_meV_per_atom": 156, "magnetic_order": "none"}, "notes_on_the_results": {"notes": ["The bands have a gap of 1.95 eV, against a gap of 2.12 eV without spin–orbit coupling.", "Within 0.3 eV of their top, the valence bands have maxima at Γ (one valley).", "The sums count the calculated bands' states within 1.2 eV of the band edges, with BoltzTraP2's limit on the Fermi function's argument (fd._FD_XMAX) set to 60. For the second set, our script finds the mean squared velocity at each energy in bins of 0.005 meV, on up to eight randomly shifted k-meshes.", "BoltzTraP2 interpolated the bands from 383 k-points that symmetry leaves distinct, and misses further points near the edges by about 1 meV. As a check, the sums were repeated with those further points in the interpolation, with other random shifts. That changes the given tables of Seebeck coefficients and conductivities by 1% or less, with a coefficient's size taken as at least 86 μV/K and at most 500.", "The undoped values hang on the gap, and the coefficient above all on the assumption that electrons and holes have the same relaxation time. At 900 K the two sets disagree even in its sign, so the bands alone don't settle it. At 900 K they hold only for a perfect crystal, since a real one's defects can outnumber so few carriers. At 300 and 600 K so few carriers cross the gap that they aren't given.", "The values without an axis are for grains of all orientations side by side. In so low a symmetry the axes are the conductivity's principal ones, which are found anew at each doping and temperature. It can conduct under 5% as well along the second and along the third as it does at best, so the coefficient there is of little use.", "The remaining notes are on the crystal's structure and ground state.", "Its volume ends 7% smaller than in the measured structure from which it began. The calculation leaves out thermal and zero-point expansion."]}, "run_times": {"this_property": ["r²SCAN single point (35 atoms, 24 k-points): 12 s on 4 vCPUs (AMD EPYC).", "r²SCAN single point (35 atoms, 120 k-points): 12 s on 16 vCPUs (AMD EPYC).", "r²SCAN single point with band energies (35 atoms, 24 k-points, bands at 81 k-points): 7 s on 16 vCPUs (AMD EPYC).", "r²SCAN single point with band energies (35 atoms, 24 k-points, bands at 5 k-points): 14 s on 4 vCPUs (AMD EPYC).", "r²SCAN+SOC single point with band energies, 3 runs (35 atoms, 24 k-points): from 28 s (bands at 39 k-points) to 1.8 min (bands at 264 k-points) on 16 vCPUs (AMD EPYC), summing to 3.2 min.", "BoltzTraP2, band interpolation and Boltzmann transport, 2 runs (35 atoms, 3 bands): 8 s (407 irreducible k-points) and 9 s (383 irreducible k-points) on 4 vCPUs (AMD EPYC).", "BoltzTraP2, band interpolation and search for valleys (35 atoms, 3 bands, 383 irreducible k-points): 3 s on 4 vCPUs (Intel Xeon).", "Together these used 59 vCPU-minutes."]}}